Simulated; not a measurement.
{"formula": "TiPd3", "space_group": "P6_3/mmc", "property": "lattice thermal conductivity", "of": {"temperature_K": 600}, "method": {"name": "the phonons' Boltzmann equation with three-phonon, four-phonon and isotope scattering but none by electrons, and wave-like tunnelling between branches, on forces from r²SCAN", "program": "The DFT code, phono3py 4.13 and FourPhonon 1.3, with our own scripts for the force constants", "known_error": "In our test on six metals, against the lattice's part in published calculations that have the electrons' scattering, three came within 15% and three were about 2 to 4 times too high, and four carbides and nitrides that we checked for their high values were 4 to 9 times too high."}, "notes": ["Its metals are perfectly ordered here, and a real alloy of them may not be. The conductivity is the ordered model's. Scattering by disorder is left out, so the disordered alloy's may be several times lower, above all where it mixes unlike masses.", "The conductivity is a mean over directions, for the perfect lattice as it is at 0 K, whether or not that survives to this temperature.", "The force constants were fitted to the forces in 54 randomly displaced supercells, without the long-range forces of Born charges, which need a gap.", "In r²SCAN the crystal has no gap, or one of under 0.1 eV. Heat that electrons carry, which is most of a good metal's, is left out, and so is their scattering of phonons. In our test, InAs, InSb and black phosphorus, whose calculated gaps are under 0.1 eV, came within 13% of their measured conductivities. Cu, TiC and θ-TaN came within 15% of the lattice's part in published calculations that have that scattering, but W was 4 times as high. Al was about 2 to 3.5 times as high as published even without it. TiN, HfN, TaC and NbC, which were checked for their high values, were 4 to 9 times as high as published lattice parts.", "The strongest bonds set the cubic forces' share, which says little of a loosely held atom.", "The carriers' medians are weighted by the heat that each mode carries, and that of the free path needn't be the product of the other two. These medians follow whichever modes still carry the heat, so more scattering can raise them.", "Branches are counted from the lowest at each wavevector.", "The phonons' mesh has 405 wavevectors, and a listed mode's share of the heat is that of all its equivalent wavevectors together. The modes nearest Γ also stand for the longer waves that the mesh misses, so their shares, and those of the lowest frequencies, depend on the mesh.", "Tunnelling between branches is in the conductivity, and is left out of the shares of the heat and of the medians. Tunnelling isn't calculated again for any figure in grains, with one isotope or without four-phonon scattering.", "The grains' walls are taken to scatter every phonon.", "The heat capacity and the diffusivity too are the vibrations' alone.", "The supercells' electrons are smeared by 0.2 eV, which weakens any anomaly that comes from the Fermi surface.", "Wavevectors q are in the reciprocal axes of the conventional cell."], "structure": {"cell": {"a": 5.506, "c": 8.993}, "sites": [["Ti", "2a", 0, 0, 0], ["Ti", "2c", "1/3", "2/3", 0.25], ["Pd", "6g", 0.5, 0, 0], ["Pd", "6h", 0.8336, 0.6672, 0.25]], "relaxed_in": "r²SCAN", "starting_structure": "a calculated one from the Materials Project"}, "values": {"conductivity_W_per_m_K": 2.2, "conductivity_by_axis_W_per_m_K": {"a": 2.2, "b": 2.2, "c": 2.0}, "isotopically_pure_conductivity_W_per_m_K": 2.2, "conductivity_in_100_nm_grains_W_per_m_K": 2.0, "lattice_thermal_diffusivity_mm2_per_s": 0.78, "isochoric_heat_capacity_MJ_per_m3_K": 2.77, "heat_carriers": {"median_free_path_nm": 5.7, "median_speed_km_per_s": 2.4, "median_lifetime_ps": 2.2, "percent_of_heat_capacity_that_carries_half_the_heat": 1.9}, "frequency_below_which_heat_is_carried_cm-1": {"50%": 77, "90%": 158}, "percent_of_heat_by_frequency_cm-1": {"0 to 20": 4, "20 to 40": 10, "40 to 60": 25, "60 to 80": 13, "80 to 100": 10, "100 to 120": 10, "120 to 140": 10, "140 to 160": 8, "160 to 180": 5, "over 180": 4}, "percent_of_heat_by_branch": {"1": 14, "2": 14, "3": 12, "4": 8, "5": 3, "6": 6, "7 to 48": 43}, "modes_that_carry_the_most_heat": [{"branch": 3, "at": "q = (1/9, 0, 0)", "equivalent_wavevectors": 6, "frequency_cm-1": 43, "speed_km_per_s": 5.3, "lifetime_ps": 8.4, "percent_of_heat": 6.4}, {"branch": 4, "at": "q = (1/9, 0, 1/5)", "equivalent_wavevectors": 12, "frequency_cm-1": 55, "speed_km_per_s": 4.7, "lifetime_ps": 5.3, "percent_of_heat": 5.5}, {"branch": 2, "at": "q = (1/9, 0, 0)", "equivalent_wavevectors": 6, "frequency_cm-1": 23, "speed_km_per_s": 2.9, "lifetime_ps": 13, "percent_of_heat": 2.8}, {"branch": 1, "at": "q = (1/9, 0, 0)", "equivalent_wavevectors": 6, "frequency_cm-1": 20, "speed_km_per_s": 2.5, "lifetime_ps": 15, "percent_of_heat": 2.5}, {"branch": 2, "at": "q = (1/9, 0, 1/5)", "equivalent_wavevectors": 12, "frequency_cm-1": 33, "speed_km_per_s": 3.0, "lifetime_ps": 6.1, "percent_of_heat": 2.5}, {"branch": 1, "at": "q = (1/9, 0, 1/5)", "equivalent_wavevectors": 12, "frequency_cm-1": 29, "speed_km_per_s": 2.6, "lifetime_ps": 7.7, "percent_of_heat": 2.5}, {"branch": 3, "at": "q = (0, 0, 1/5)", "equivalent_wavevectors": 2, "frequency_cm-1": 41, "speed_km_per_s": 5.4, "lifetime_ps": 8.8, "percent_of_heat": 2.4}, {"branch": 6, "at": "q = (1/9, 1/9, 1/5)", "equivalent_wavevectors": 12, "frequency_cm-1": 78, "speed_km_per_s": 4.2, "lifetime_ps": 3.4, "percent_of_heat": 2.2}], "heat_capacity_weighted_anharmonic_linewidth_percent_of_frequency": 3.2, "cubic_forces_at_classical_thermal_displacements_percent_of_harmonic": 24, "four_phonon_percent_of_heat_carrying_phonons_scattering": 12, "tunnelling_percent_of_conductivity": 19}, "ground_state": {"method": "r²SCAN", "program": "dft", "energy_above_hull_meV_per_atom": 0, "magnetic_order": "none"}, "notes_on_the_results": {"notes": ["The conductivity would be 13% higher without four-phonon scattering, and 1% lower in the relaxation-time approximation.", "Our own correction for the longest sound waves, which phono3py's mesh samples poorly, gives 9% of the conductivity.", "A separate calculation of its harmonic spectrum, by frozen waves, found no imaginary mode at its own wavevectors."]}, "run_times": {"this_property": ["Drawing of randomly displaced supercells: 1 s on 4 vCPUs (AMD EPYC).", "r²SCAN single point, 58 runs: from 76 s (48 atoms, 3×3×3 k-mesh) to 14 min (80 atoms, 48 k-points) on 16 vCPUs (AMD EPYC), summing to 3.4 h.", "phono3py and FourPhonon, phonon Boltzmann transport with three-phonon scattering and randomly sampled four-phonon processes, after a fit of force constants to given forces (16 atoms, 405 three-phonon q-points): 62 s on 16 vCPUs (AMD EPYC).", "Together these used 55 vCPU-hours."]}}